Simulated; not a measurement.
{"formula": "BaAg", "space_group": "Pnma", "property": "surface energy and work function", "of": {"face": "(1 0 1)", "termination": "Ba, with Ba at 1.38 Å and Ag at 1.61 Å beneath it as cut"}, "method": {"name": "r²SCAN on a slab", "program": "dft", "known_error": "In our r²SCAN tests, work functions were 0.2 eV too low on average and up to 0.7 (37 faces of 16 crystals), and five elements' mean surface energies within 21% of measurement; compounds' are untested."}, "notes": ["The surface stress is rough: in our test on one face of a metal, it went from 0.8 to 1.9 N/m with the mesh and the thickness.", "The cut breaks 14.6 Ba–Ag (3.45 to 3.68 Å) and 14.6 Ba–Ba (4.32 to 4.39 Å) bonds per nm², for the two new faces together.", "The slab is bare and stoichiometric. A learned potential (PET-OMat) chose its cut and starting positions, from which r²SCAN relaxed it. A reconstruction may have been missed, and no other thickness was tried."], "structure": {"cell": {"a": 8.749, "b": 4.976, "c": 6.641}, "sites": [["Ba", "4c", 0.1813, 0.25, 0.1308], ["Ag", "4c", 0.033, 0.25, 0.6129]], "relaxed_in": "r²SCAN", "starting_structure": "a measured one from the Crystallography Open Database", "slab": {"atoms": 24, "thickness_A": 15.9, "surface_cell": {"a": 4.98, "b": 10.98, "gamma": 90.0}}}, "values": {"surface_energy_J_per_m2": 0.45, "work_function_eV": 2.19, "tensile_surface_stress_averaged_over_directions_N_per_m": 0.7, "outer_atoms_move_out_from_slab_middle_A": {"Ba": -0.18}}, "ground_state": {"method": "r²SCAN", "program": "dft", "energy_above_hull_meV_per_atom": 0, "magnetic_order": "none"}, "run_times": {"this_property": ["The learned potential PET-OMat, first guess at the structure, which DFT may not use (8 atoms): 9 s on 4 vCPUs (AMD EPYC).", "The learned potential PET-OMat, screening and relaxations of candidate slabs, 3 runs (at most 112 atoms): from 20 s (1 face) to 2.2 min (14 faces) on 16 vCPUs, summing to 2.9 min.", "r²SCAN relaxation in a fixed cell, 5 runs (cell with vacuum): from 23 s (16 atoms, 40 k-points, 4 steps) to 48 s (24 atoms, 32 k-points, 4 steps) on 16 vCPUs (AMD EPYC), summing to 3.0 min.", "r²SCAN single point, 8 runs: from 14 s (8 atoms, 770 k-points) to 56 s (16 atoms, 77 k-points, cell with vacuum) on 16 vCPUs (AMD EPYC), summing to 4.1 min.", "Together these used 2.7 vCPU-hours.", "These runs were for 5 cuts of its faces together."]}}